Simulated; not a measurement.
{"formula": "La14MgSn", "space_group": "P4/mmm", "property": "orbital make-up of the electronic states", "method": {"name": "r²SCAN, with Löwdin's projections of the states", "program": "our DFT code", "known_error": "In our tests on 61 crystals, our DFT code and VASP agreed within 0.05 eV on a centre and 1 point on a share nine times in ten, but another choice of orbitals often changes a share by 10 to 60% of itself, and typically moves a centre by 0.1 eV, or by 0.3 for an early metal's d and 0.7 for a metal's p."}, "notes": ["Our DFT code projects the states on free atoms' orbitals, made orthogonal by Löwdin's method, and our own script averages over energy, so counts and shares are approximate.", "The values leave out spin–orbit coupling."], "caution": "The crystal's structure or ground state is in some doubt; see the notes after the results.", "values": {"filled_shells": null, "shares_at_the_fermi_level_percent": null}, "structure": {"cell": {"a": 7.364, "c": 10.435}, "sites": [["La", "1a", 0, 0, 0], ["La", "1c", 0.5, 0.5, 0], ["La", "2e", 0, 0.5, 0.5], ["La", "2f", 0, 0.5, 0], ["La", "8r", 0.2525, 0.2525, 0.2569], ["Mg", "1b", 0, 0, 0.5], ["Sn", "1d", 0.5, 0.5, 0.5]], "relaxed_in": "r²SCAN", "starting_structure": "a calculated one from the Alexandria database"}, "ground_state": {"method": "r²SCAN", "program": "our DFT code", "energy_above_hull_meV_per_atom": 20, "magnetic_order": "antiferromagnetic"}, "notes_on_the_results": {"notes": ["A run for this analysis departs from the ground state's: a moment differs by 0.47 μB. So one of the two isn't converged, or they are in different states. For that reason its figures, which follow, don't count as the crystal's values. Filled states per atom, of the shells that this analysis covers, with their centre, and in brackets their mean energies around the 10% and the 90% mark: La 5d, 2.3 electrons at −0.90 eV (−2.00 to −0.20); La 4f, 0.1 electrons at −0.59 eV (−1.50 to −0.10); Sn 5s, 1.4 electrons at −6.98 eV (−7.09 to −6.55); Sn 5p, 2.9 electrons at −1.79 eV (−2.35 to −0.63). Energies are from the Fermi level, and states are counted down to −12 eV, or −17 for La 5d, Sn 5s and Sn 5p. A shell may have gaps between its marks, and a little weight in a distant band can pull either one far out. The d shell of La is wide enough to take in part of its neighbours' states, so its count can be too high. The f shell of La is empty in the free atom, so what is counted in it is mixed in from other states, and depends much on the projection.", "A run for this analysis departs from the ground state's: a moment differs by 0.47 μB. So one of the two isn't converged, or they are in different states. For that reason its figures, which follow, don't count as the crystal's values. States at the Fermi level, per eV and per atom of each element: La 5d 0.967, La 4f 0.101, Sn 5s 0.007 and Sn 5p 0.140. So the states there are 82% La 5d, 9% La 4f, 1% Sn 5p and 9% in other orbitals. The d shell of La is wide enough to take in part of its neighbours' states, so its share can be too high. The f shell of La is empty in the free atom, so its share depends much on the projection. All the states, of both spins, per eV and atom: 1.032 at the Fermi level. Below it they average 1.339 over 0.3 eV and 1.425 over 1.5 eV, and above it 1.367 and 1.591. Within 1.5 eV of the Fermi level, and averaged over about 0.1 eV, that density is highest (1.93) at +1.15 eV. It is lowest (0.92) at the lower end of that range.", "The remaining notes are on the crystal's structure and ground state.", "Only some starts reach its moments, and DFT often gives such a metal moments that the real one lacks, so this one's may not be real."]}, "run_times": {"this_property": ["Our DFT code, r²SCAN single point with density of states, 4 runs (32 atoms, 324-point k-mesh for the density of states, spin-polarised): from 7.3 min (75 k-points) to 21 min (192 k-points) on 16 vCPUs (AMD EPYC), summing to 56 min."]}}